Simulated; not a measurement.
{"formula": "Rb2TlMn2Cl7", "space_group": "I4/mmm", "property": "effective masses", "method": {"name": "r²SCAN+U+rVV10 without spin–orbit coupling or phonons, as the bare bands' conductivity masses, averaged over each edge's carriers at 300 K", "program": "The DFT code and BoltzTraP2 26.3.1"}, "notes": ["A carrier's mass is the harmonic mean over directions.", "The distance to the next band is the least at one k-point, among the states within 0.1 eV of the edge.", "The masses are averaged over magnetic domains.", "Spin–orbit coupling on its heavy atoms can change the masses markedly.", "The moments are held in their order, which a real crystal may have lost at 300 K. Another order, even of nearly the same energy, can halve or double a heavy mass.", "These masses can depend strongly on the U, and with the same U two codes differed by a quarter in one of our tests. Real carriers in such a crystal may hop as small polarons, which are left out.", "The remaining notes are on the crystal's structure and ground state.", "In our tests on five chlorides and bromides, the gap in r²SCAN with a U was up to 1.5 eV too narrow.", "With spin–orbit coupling a gap in r²SCAN+U+rVV10 is usually too narrow, so it needn't be nearer the real one than the gap without.", "r²SCAN+U+rVV10 can choose the wrong magnetic order, or give one to a crystal that really has none."], "caution": "Some of these results are doubtful; see the notes after them.", "values": {"electron_mass_mₑ": 3.2, "electron_masses_by_direction_mₑ": {"in the ab plane": 2.5, "along c": 9.2}, "electron_density_of_states_mass_mₑ": 3.5, "effective_density_of_conduction_states_at_300_K_per_cm3": 1.6e+20, "distance_to_the_next_conduction_band_of_its_spin_eV": 0.0, "hole_mass_mₑ": 7.0, "hole_masses_by_direction_mₑ": {"in the ab plane": 9.4, "along c": 4.6}, "hole_density_of_states_mass_mₑ": 7.9, "effective_density_of_valence_states_at_300_K_per_cm3": 5.6e+20, "distance_to_the_next_valence_band_of_its_spin_eV": 0.0}, "structure": {"cell": {"a": 5.003, "c": 25.943}, "sites": [["Rb", "4e", 0, 0, 0.1812], ["Tl", "2a", 0, 0, 0], ["Mn", "4e", 0, 0, 0.4022], ["Cl", "2b", 0, 0, 0.5], ["Cl", "4e", 0, 0, 0.306], ["Cl", "8g", 0, 0.5, 0.0938]], "relaxed_in": "r²SCAN+U+rVV10 (U = 1.7 eV on Mn)", "starting_structure": "a calculated one from the Alexandria database"}, "ground_state": {"method": "r²SCAN+U+rVV10", "program": "dft", "energy_above_hull_meV_per_atom": 8, "magnetic_order": "antiferromagnetic"}, "notes_on_the_results": {"notes": ["The magnetic cell is twice as large as the crystal's primitive cell. That folds the bands, so the next band can be the same one, brought from another wavevector."], "on_the_method": {"known_error": "We have no test on magnets or on bands as narrow as its electrons' and holes', whose masses depend strongly on the functional and the U, and whose real carriers often hop as small polarons."}}, "run_times": {"this_property": ["r²SCAN+U+rVV10 single point with band energies, 6 runs (24 atoms, 64 k-points, spin-polarised): from 37 s (bands at 27 k-points) to 3.3 min (bands at 320 k-points) on 16 vCPUs (Intel Xeon), summing to 12 min.", "BoltzTraP2, band interpolation and Boltzmann transport (24 atoms, 28 bands, 435 irreducible k-points): 13 s on 4 vCPUs (Intel Xeon).", "Together these used 3.2 vCPU-hours."]}}